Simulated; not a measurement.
{"material": "amorphous Si₅₄N₄₆ at 2.952 g/cm³", "nominal_atomic_percent": {"N": 46.0, "Si": 54.0}, "how_its_cells_were_made": "Learned potentials (NEPs) cooled 6 melts of about 100 atoms (starting temperature 3500 to 4100 K) at 6.2 to 29 K/ps, at the stated density. Of several coolings of each, the amorphous one of lowest energy was annealed by the learned potential PET-MAD. The amorphous ones were 6 from NEP89. VASP, in r²SCAN+rVV10 without spin, then relaxed each glass's atoms at 0 K. Springs hindered gas molecules from forming while it was hot. The density is an input. So fast a quench leaves far more dangling bonds than a real film has, and the composition may really crystallise or unmix.", "cell": "Number 4 of 6. One cell's values scatter about the glass's.", "atoms_in_the_cell": {"N": 46, "Si": 54}, "structure": {"method": "A learned potential's quench, last relaxed in r²SCAN+rVV10 by our DFT code.", "cubic_cell_side_angstrom": 10.672, "positions_angstrom": {"N": [[2.04, 2.86, 8.43], [10.3, 5.19, 4.11], [2.64, 7.21, 6.61], [2.45, 1.83, 0.44], [7.82, 5.87, 5.26], [9.73, 9.51, 2.71], [4.43, 1.99, 9.77], [3.35, 8.74, 4.64], [9.25, 3.66, 1.42], [5.34, 5.37, 6.03], [4.32, 2.9, 6.98], [8.11, 1.25, 2.28], [0.1, 1.4, 6.88], [2.99, 4.39, 0.1], [1.75, 9.85, 6.55], [1.33, 0.07, 3.97], [5.83, 8.63, 9.67], [0.34, 1.08, 9.59], [3.77, 0.84, 4.88], [5.27, 7.98, 7.12], [6.55, 3.32, 1.45], [2.91, 7.28, 0.07], [9.13, 3.44, 6.1], [6.49, 0.23, 0.4], [0.16, 1.14, 1.73], [0.76, 8.0, 4.27], [6.88, 6.07, 8.46], [9.15, 10.32, 0.14], [6.01, 5.62, 3.14], [1.4, 3.44, 5.72], [4.82, 1.39, 2.07], [10.14, 9.63, 8.31], [5.97, 7.83, 4.55], [10.3, 2.27, 3.94], [7.86, 3.61, 3.76], [4.1, 5.81, 8.59], [3.93, 10.01, 0.45], [1.17, 9.16, 0.12], [2.44, 2.6, 2.99], [9.86, 9.91, 5.54], [5.12, 3.19, 4.12], [5.68, 8.37, 1.91], [3.25, 9.12, 8.7], [5.35, 5.95, 0.48], [5.04, 0.15, 7.6], [2.38, 5.88, 4.35]], "Si": [[1.07, 5.05, 5.13], [1.44, 7.43, 1.04], [2.65, 3.57, 6.99], [0.07, 9.57, 4.1], [2.83, 8.96, 10.33], [6.65, 8.8, 3.29], [7.62, 4.53, 9.01], [10.52, 6.04, 6.97], [2.99, 2.93, 9.88], [8.79, 4.6, 4.78], [5.44, 3.6, 5.84], [8.97, 2.67, 2.82], [2.29, 4.04, 1.76], [0.14, 4.06, 0.75], [2.25, 7.48, 4.97], [2.63, 5.8, 7.66], [8.25, 9.4, 5.99], [0.89, 6.87, 8.74], [0.13, 10.37, 6.87], [10.06, 6.95, 4.08], [5.41, 6.26, 7.56], [0.78, 1.88, 0.34], [5.11, 0.17, 5.83], [6.28, 3.94, 3.04], [6.52, 1.54, 1.56], [7.8, 4.38, 0.71], [3.91, 5.87, 10.33], [7.24, 7.55, 9.4], [5.09, 6.62, 1.98], [8.78, 7.16, 5.94], [4.85, 8.62, 5.54], [7.08, 0.28, 4.76], [9.58, 4.1, 7.83], [10.64, 10.09, 9.92], [7.78, 0.25, 9.86], [9.39, 0.18, 1.73], [8.3, 6.74, 0.64], [8.74, 8.04, 2.56], [7.56, 2.34, 6.13], [10.6, 2.51, 5.61], [3.96, 1.04, 0.55], [4.01, 1.98, 3.53], [10.47, 6.23, 10.65], [4.91, 9.2, 8.3], [2.59, 10.27, 5.02], [5.53, 9.4, 0.53], [5.08, 1.78, 8.21], [8.37, 9.31, 8.27], [2.11, 8.51, 7.61], [1.03, 1.56, 3.16], [2.81, 6.13, 2.66], [7.32, 2.22, 8.47], [6.23, 6.18, 4.74], [0.41, 2.25, 8.35]]}}, "density": {"method": "It's an input.", "g_per_cm3": 2.95}, "pressure": {"method": "The static pressure at that density, in r²SCAN+rVV10 by our DFT code.", "known_error": "It was within 1.5 GPa of VASP's in 19 films. It depends on the quench, and isn't a prediction of a deposited film's stress.", "gpa": 2.3}, "thermal_conductivity": {"method": "Calculated by the harmonic theory of Allen and Feldman, in r²SCAN+rVV10 without spin, by our plane-wave PAW DFT code. That relaxed the cell's atoms again at its volume, to 0.003 eV/Å, and found its force constants by perturbation theory, at 500 eV and the k-point (¼, ¼, ¼). They were interpolated to 4×4×4 wavevectors, with the long-ranged forces of the Born charges. A mode's diffusivity sums its couplings to the others by the heat flux, and we gave that sum's delta function a Gaussian's standard deviation of 1.6 meV, which is four spacings of the lower half of the modes. The modes have Bose–Einstein statistics, and the structure is frozen at every temperature. Anharmonicity, the long free paths of sound waves, any electrons' heat and a film's interfaces are left out.", "known_error": "It failed its check, and can read far too low. For 17 films of silicon nitride, silicon and carbon at room temperature, it gave a median 0.7 of the measured value, and 0.4 to 1.0 for eight in ten. It told them apart no better than one constant does. Hydrogenated silicon came out at a third of the measured value, and a bulk diamond-like carbon at under a tenth. Three carbon films read 0.8 to 1.5 at room temperature, and 0.4 to 0.9 at 100 K.", "cautions": ["Some of these results are doubtful; see the notes after them."], "at_300_k_w_per_m_k": 1.21, "along_x_y_and_z_at_300_k_w_per_m_k": [1.09, 1.27, 1.26], "by_temperature_w_per_m_k": {"100 K": 0.496, "150 K": 0.77, "200 K": 0.968, "250 K": 1.11, "300 K": 1.21, "400 K": 1.34, "500 K": 1.41, "600 K": 1.46}, "notes_on_the_results": {"cautions": ["In this cell, halving or doubling the Gaussian changes the value at 300 K by 10%.", "In this cell, halving or doubling the Gaussian changes the value at 100 K by 23%."]}}, "dielectric_response": {"method": "Perturbation theory in r²SCAN+rVV10 by our DFT code, on a shifted 2×2×2 mesh, with the ions' part from the harmonic modes at Γ. One soft mode can dominate that part in a cell.", "known_error": "These weren't checked against measurements, and defect levels in a quenched cell's gap can inflate them. In 16 cells the electronic constant was a median 7% above that of a method in VASP, and the static one 11%.", "electronic_dielectric_constant": 6.95, "static_dielectric_constant": 11.2, "mean_born_charges_e": {"N": -2.84, "Si": 2.42}}, "run_times": ["r²SCAN+rVV10 relaxation, perturbation theory with a field and Allen–Feldman sums in our DFT code (100 atoms): 705 s on 16 vCPUs (AMD EPYC)."]}